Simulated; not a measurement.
{"material": "amorphous SiO₂/largely crystalline HfO₂ with an oxide layer of 75% Ge and 25% Sc", "family": "dipole layers between amorphous silica and largely crystalline hafnia", "design": {"dopant": "Ge", "codopant": "Sc", "share": 25}, "added_cations_1e14_per_cm2": {"Ge": 5.44, "Sc": 1.81}, "method": "Learned potentials made this structure. NEP89 quenched the two films, and PET-MAD relaxed them, and then, with every mass set to 25 u, melted the middle of the stack at 5000 K, held it at 3200 K for 4.5 ps, cooled it to 1400 K in 9 ps and then to 100 K, and relaxed it. r²SCAN at 500 eV (PAW, Γ point, dipole correction) then relaxed it for up to 12 steps, towards 0.12 eV/Å. Atoms tagged 0 stayed where the potentials put them, and those tagged 2 moved as one body. The undoped stacks' and crystalline oxides' values were calculated beforehand in the DFT code, with the same PAW files. A threshold shift is the vacuum step of a blank, which is the same stack with a layer of HfO₂, less this stack's.", "check_against_measurements": "This method missed its check: for six elements, differences between mean shifts were 0.32 V off, where 0.25 was allowed and predicting no change gives 0.44. That supports a large change's direction, and not its size. The other quantities are unchecked. No measured shift was compared for Ge. Measured with Sc alone, in other stacks: −0.05 V for a whole film of its oxide, with fixed charge taken out (Adachi et al., ECS Transactions 11(4), 157, 2007).", "limits": "There is no silicon channel, gate metal or fixed charge, and the layer was put at the interface by hand. The potentials have no explicit long-range electrostatics. PET-MAD's energies favour large dipoles more than r²SCAN's do, so it probably exaggerates differences between layers. The slab's free faces can set its gap. The melt's height is fixed by an assumed volume for each oxide, which the added thickness mostly repeats.", "note": "This is one small glass. Its step scatters from glass to glass by 0.6 to 1.2 V, depending on the layer, so only the mean of many is a prediction. A state's shares are as the DFT code divides it among the atoms, and another division would give other shares.", "zero_of_the_shifts": "The blank only adds HfO₂ to HfO₂, which should shift nothing, yet its vacuum step lies 0.26 ± 0.05 V from that of the stack with no layer, for an unknown cause. So the zero of these shifts is unsure by about that much, and those from the blank were mostly more negative than the measured ones. This layer's mean shift is negative from the blank and positive from the stack with no layer, so the calculation doesn't show which way it moves a threshold.", "threshold_shift_of_all_cells_V": {"mean": -0.176, "standard_error": 0.079, "cells": 125, "mean_from_the_stack_with_no_layer": 0.093}, "r2SCAN": {"vacuum_step_hafnia_less_silica_eV": -1.494, "slab_gap_eV": 3.961, "highest_filled_state_shares": {"O": 0.96, "Si": 0.0, "Hf": 0.03, "Ge": 0.0, "Sc": 0.01}, "lowest_empty_state_shares": {"O": 0.44, "Si": 0.0, "Hf": 0.38, "Ge": 0.08, "Sc": 0.09}, "threshold_shift_V": -0.367, "largest_force_left_eV_per_angstrom": 0.265, "dopants": {"Ge": {"effective_coordination_number": 4.05, "oxygen_bond_angstrom": 1.767, "share_of_its_oxygens_on_Si": 0.18, "share_of_its_oxygens_on_Hf": 0.77}, "Sc": {"effective_coordination_number": 4.23, "oxygen_bond_angstrom": 2.072, "share_of_its_oxygens_on_Si": 0.0, "share_of_its_oxygens_on_Hf": 1.0}}, "Si_O_Si_bridges": 45, "oxygens_on_one_Si": 6, "O_O_bonds": 0}, "structure_from_the_learned_potentials": {"cell_angstrom": [10.5, 10.5, 29.0], "elements": "O O O O Si O Si O O O O O Si O O Si Si Si O Si Si O O O Si O Si O O Si O O O Si O O O O O Si Si O O Si O O O O O Si Si O O O O O O Si Si O Si O O O Si Si O O Si O O Si O Hf Hf O O O O O O O O O O O O Hf O O Hf Hf O O O Hf Hf O O Hf O Hf Hf O Hf Hf Hf Hf O O Hf O Hf O O O O O O O O O O Hf O O O O Hf Hf Hf Hf O O O O Hf O Hf O O Hf O O O O O O Ge Ge Sc Sc O O O O Ge Ge O O O O Ge O O O Ge", "tags": "01001111001000010100011011110001001000001110110010001011111100011010110121211222221112211222122211121112112111222212111121112122211212222221211111111111111111111111111", "positions_angstrom": [[7.958, 3.794, 7.686], [5.808, 8.373, 10.165], [5.118, 6.359, 5.386], [9.864, 5.05, 6.135], [2.854, 9.777, 9.533], [0.595, 2.926, 9.64], [3.113, 3.47, 11.288], [5.812, 0.34, 14.751], [9.252, 0.925, 7.837], [0.346, 1.408, 5.704], [4.69, 3.206, 11.707], [6.62, 9.999, 7.699], [1.799, 3.466, 8.648], [5.679, 4.941, 7.474], [5.818, 0.955, 5.526], [9.733, 10.275, 13.156], [1.825, 1.175, 6.381], [5.41, 7.819, 11.682], [1.164, 7.209, 6.592], [4.845, 2.131, 6.077], [5.746, 4.946, 5.842], [6.312, 3.648, 9.726], [7.316, 2.474, 11.828], [1.703, 10.051, 6.387], [1.07, 1.565, 10.382], [4.682, 8.77, 12.763], [7.823, 6.258, 11.946], [1.876, 7.152, 12.553], [5.318, 7.782, 7.715], [0.31, 5.913, 7.166], [3.46, 8.271, 6.04], [0.046, 1.15, 13.344], [8.858, 8.914, 8.866], [5.643, 9.071, 8.648], [2.515, 9.096, 10.98], [2.117, 8.838, 8.466], [7.311, 4.863, 5.377], [4.976, 3.59, 5.325], [1.847, 2.175, 7.669], [2.095, 8.552, 6.867], [9.485, 7.483, 9.498], [0.198, 9.15, 12.52], [7.728, 0.56, 9.964], [9.296, 1.217, 6.207], [6.833, 4.977, 11.865], [3.058, 3.738, 9.65], [4.357, 10.012, 8.966], [9.771, 6.56, 8.192], [8.512, 6.645, 10.513], [6.4, 3.652, 8.158], [5.002, 7.804, 6.115], [8.697, 2.614, 5.631], [6.855, 7.486, 12.343], [8.28, 0.032, 5.658], [0.342, 7.738, 10.357], [8.311, 0.064, 12.452], [2.638, 4.712, 12.187], [9.066, 0.062, 9.2], [7.289, 0.889, 11.486], [1.891, 5.025, 16.795], [6.719, 10.214, 6.062], [3.318, 1.574, 5.804], [5.481, 2.404, 7.587], [10.294, 0.501, 10.278], [1.231, 8.276, 11.603], [8.514, 4.124, 6.189], [2.248, 0.744, 9.646], [6.064, 8.851, 5.437], [6.251, 3.586, 11.318], [2.368, 7.041, 19.396], [1.253, 4.799, 7.899], [3.127, 6.134, 12.796], [6.337, 2.497, 21.851], [9.769, 9.407, 19.236], [7.801, 2.495, 23.244], [7.328, 2.121, 15.472], [6.792, 6.44, 18.764], [1.083, 5.998, 21.854], [1.084, 9.502, 21.851], [1.086, 2.501, 21.861], [9.059, 9.511, 21.653], [3.848, 7.751, 23.61], [6.64, 3.453, 17.466], [1.127, 9.212, 18.573], [6.352, 0.468, 17.431], [6.654, 4.243, 23.673], [3.811, 9.512, 21.655], [8.528, 5.921, 19.517], [8.023, 3.976, 19.671], [3.846, 4.249, 23.621], [5.224, 7.746, 22.144], [7.806, 5.994, 23.243], [7.504, 5.199, 15.678], [1.409, 7.75, 23.663], [9.062, 2.498, 21.662], [5.218, 0.748, 22.143], [1.143, 5.559, 18.811], [9.312, 2.863, 17.343], [2.768, 0.571, 13.609], [10.468, 0.751, 22.146], [4.511, 2.551, 18.303], [4.627, 0.102, 13.245], [5.218, 2.165, 16.407], [6.659, 7.746, 23.669], [3.031, 9.012, 19.611], [0.71, 3.287, 16.408], [7.806, 9.499, 23.24], [9.661, 2.606, 19.374], [10.313, 0.742, 19.996], [3.646, 0.987, 16.232], [2.556, 5.998, 23.24], [6.333, 9.497, 21.854], [2.554, 2.499, 23.248], [9.094, 4.25, 23.617], [9.889, 7.073, 15.511], [1.402, 0.748, 23.672], [10.493, 4.395, 20.093], [2.748, 4.514, 19.458], [9.986, 7.573, 19.994], [5.289, 4.36, 20.122], [9.093, 0.747, 23.618], [4.806, 7.828, 19.953], [7.892, 1.428, 19.344], [4.208, 5.916, 19.439], [6.651, 0.748, 23.669], [1.097, 2.797, 18.383], [3.844, 0.751, 23.617], [1.405, 4.252, 23.675], [10.471, 7.751, 22.141], [6.318, 2.873, 19.332], [2.338, 10.349, 17.098], [10.47, 4.247, 22.149], [6.749, 8.513, 16.169], [9.061, 6.0, 21.657], [9.098, 7.752, 23.61], [3.813, 5.996, 21.657], [2.555, 9.502, 23.238], [3.811, 2.503, 21.662], [5.218, 4.244, 22.148], [4.388, 6.535, 11.796], [6.335, 5.994, 21.858], [7.39, 10.274, 15.82], [5.485, 0.827, 20.028], [0.969, 1.219, 16.026], [4.368, 3.798, 15.69], [7.507, 9.046, 19.109], [1.379, 9.054, 15.816], [8.91, 6.027, 13.131], [3.535, 5.282, 16.002], [6.772, 0.08, 19.12], [2.907, 2.446, 19.474], [5.835, 7.862, 17.76], [4.354, 6.174, 17.344], [1.701, 3.19, 14.63], [9.267, 9.518, 17.175], [2.026, 2.247, 11.597], [1.504, 1.513, 14.291], [10.202, 8.743, 15.873], [3.421, 6.082, 14.414], [5.748, 0.505, 11.69], [2.712, 0.502, 19.126], [9.691, 4.157, 15.269], [8.006, 3.54, 16.27], [3.86, 9.046, 17.808], [9.21, 9.712, 14.642], [9.796, 5.729, 18.012], [8.969, 5.746, 14.864]]}, "structure_after_r2SCAN": {"cell_angstrom": [10.5, 10.5, 29.0], "elements": "O O O O Si O Si O O O O O Si O O Si Si Si O Si Si O O O Si O Si O O Si O O O Si O O O O O Si Si O O Si O O O O O Si Si O O O O O O Si Si O Si O O O Si Si O O Si O O Si O Hf Hf O O O O O O O O O O O O Hf O O Hf Hf O O O Hf Hf O O Hf O Hf Hf O Hf Hf Hf Hf O O Hf O Hf O O O O O O O O O O Hf O O O O Hf Hf Hf Hf O O O O Hf O Hf O O Hf O O O O O O Ge Ge Sc Sc O O O O Ge Ge O O O O Ge O O O Ge", "tags": "01001111001000010100011011110001001000001110110010001011111100011010110121211222221112211222122211121112112111222212111121112122211212222221211111111111111111111111111", "positions_angstrom": [[7.958, 3.794, 7.686], [5.896, 8.453, 10.163], [5.118, 6.359, 5.386], [9.864, 5.05, 6.135], [2.866, 9.775, 9.524], [0.6, 2.936, 9.644], [3.165, 3.512, 11.216], [6.248, 0.462, 14.443], [9.252, 0.925, 7.837], [0.346, 1.408, 5.704], [4.715, 3.252, 11.695], [6.62, 9.999, 7.699], [1.799, 3.466, 8.648], [5.679, 4.941, 7.474], [5.818, 0.955, 5.526], [9.868, 10.381, 12.855], [1.825, 1.175, 6.381], [5.478, 7.867, 11.653], [1.164, 7.209, 6.592], [4.845, 2.131, 6.077], [5.746, 4.946, 5.842], [6.329, 3.657, 9.723], [7.297, 2.442, 11.816], [1.703, 10.051, 6.387], [1.047, 1.58, 10.412], [4.762, 8.713, 12.834], [7.861, 6.263, 11.846], [1.917, 7.169, 12.522], [5.318, 7.782, 7.715], [0.31, 5.913, 7.166], [3.46, 8.271, 6.04], [0.136, 1.298, 12.93], [8.858, 8.914, 8.866], [5.643, 9.071, 8.648], [2.613, 8.986, 10.908], [2.117, 8.838, 8.466], [7.311, 4.863, 5.377], [4.976, 3.59, 5.325], [1.847, 2.175, 7.669], [2.095, 8.552, 6.867], [9.482, 7.487, 9.469], [0.286, 9.214, 12.282], [7.685, 0.551, 9.947], [9.296, 1.217, 6.207], [6.902, 4.961, 11.869], [3.105, 3.71, 9.578], [4.357, 10.012, 8.966], [9.771, 6.56, 8.192], [8.43, 6.66, 10.381], [6.4, 3.652, 8.158], [5.002, 7.804, 6.115], [8.697, 2.614, 5.631], [6.905, 7.472, 12.316], [8.28, 0.032, 5.658], [0.368, 7.642, 10.303], [8.33, 0.054, 12.396], [2.664, 4.813, 11.992], [9.032, 0.065, 9.192], [7.235, 0.863, 11.473], [2.29, 5.035, 16.448], [6.719, 10.214, 6.062], [3.318, 1.574, 5.804], [5.481, 2.404, 7.587], [10.249, 0.53, 10.265], [1.296, 8.231, 11.493], [8.514, 4.124, 6.189], [2.21, 0.715, 9.7], [6.064, 8.851, 5.437], [6.28, 3.592, 11.313], [2.855, 7.109, 18.962], [1.253, 4.799, 7.899], [3.223, 6.197, 12.602], [6.795, 2.482, 21.378], [10.261, 9.375, 18.814], [8.26, 2.48, 22.77], [7.748, 2.2, 15.029], [7.241, 6.417, 18.304], [1.542, 5.983, 21.381], [1.543, 9.487, 21.377], [1.545, 2.486, 21.387], [9.518, 9.496, 21.18], [4.306, 7.736, 23.136], [7.009, 3.44, 17.014], [1.604, 9.229, 18.119], [6.797, 0.511, 17.04], [7.112, 4.228, 23.2], [4.269, 9.497, 21.181], [8.949, 5.859, 19.05], [8.416, 3.944, 19.205], [4.305, 4.234, 23.147], [5.682, 7.731, 21.671], [8.265, 5.979, 22.769], [7.905, 5.292, 15.419], [1.868, 7.735, 23.19], [9.521, 2.483, 21.188], [5.676, 0.733, 21.67], [1.525, 5.691, 18.462], [9.697, 2.874, 16.93], [2.735, 0.419, 13.14], [10.926, 0.736, 21.672], [4.878, 2.488, 17.786], [4.659, 0.042, 13.344], [5.663, 2.15, 15.888], [7.118, 7.73, 23.196], [3.531, 9.056, 19.108], [1.082, 3.346, 16.03], [8.265, 9.484, 22.766], [10.077, 2.581, 18.936], [10.762, 0.724, 19.544], [4.071, 0.879, 15.466], [3.015, 5.983, 22.766], [6.792, 9.482, 21.381], [3.013, 2.484, 22.775], [9.552, 4.234, 23.144], [10.334, 7.144, 15.097], [1.861, 0.732, 23.199], [10.899, 4.392, 19.63], [3.118, 4.564, 19.008], [10.544, 7.478, 19.491], [5.682, 4.31, 19.64], [9.552, 0.732, 23.145], [5.29, 7.834, 19.462], [8.316, 1.414, 18.944], [4.633, 5.915, 19.007], [7.109, 0.733, 23.196], [1.506, 2.735, 17.948], [4.303, 0.736, 23.143], [1.864, 4.236, 23.201], [10.93, 7.735, 21.668], [6.703, 2.823, 18.846], [2.75, 10.425, 16.621], [10.929, 4.232, 21.676], [7.172, 8.544, 15.738], [9.519, 5.985, 21.184], [9.557, 7.736, 23.137], [4.272, 5.98, 21.184], [3.014, 9.487, 22.765], [4.27, 2.488, 21.189], [5.677, 4.229, 21.675], [4.43, 6.611, 11.562], [6.793, 5.978, 21.384], [7.797, 10.315, 15.42], [5.895, 0.765, 19.563], [1.317, 1.251, 15.603], [4.752, 3.79, 15.253], [7.976, 9.02, 18.694], [1.824, 9.08, 15.412], [9.109, 6.106, 12.859], [3.916, 5.255, 15.653], [7.236, 0.047, 18.703], [3.31, 2.488, 19.023], [6.271, 7.824, 17.298], [4.786, 6.157, 16.932], [2.045, 3.223, 14.246], [9.732, 9.499, 16.838], [2.056, 2.329, 11.565], [1.683, 1.592, 13.811], [10.646, 8.795, 15.498], [3.703, 6.133, 14.155], [5.707, 0.454, 11.714], [3.147, 0.54, 18.62], [10.061, 4.22, 14.868], [8.41, 3.595, 15.867], [4.312, 9.094, 17.298], [9.618, 9.841, 14.401], [10.218, 5.68, 17.537], [9.341, 5.828, 14.565]]}, "run_times": ["melt and quench of 2 cells with the learned potential PET-MAD, 64 runs (167 atoms): 2,068 to 11,118 s each on 4 vCPUs (AMD EPYC, Intel Xeon).", "r²SCAN relaxation, 128 runs (167 atoms): 99 to 1,210 s each on 16 vCPUs (AMD EPYC, Intel Xeon).", "HSE06 single point, 4 runs (167 atoms): 429 to 736 s each on 16 vCPUs (AMD EPYC)."]}